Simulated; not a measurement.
{"material": "amorphous B₅₄Mg₃₄Si₁₂ oxide", "family": "silicate glasses and oxynitrides", "design": {"base": "B", "second": "Mg", "second_percent": 34, "third": "Si", "third_percent": 12, "fourth": null, "fourth_percent": 0, "nitrogen": 0}, "nominal_atomic_percent": {"B": 22.59, "Mg": 14.23, "O": 58.16, "Si": 5.02}, "method": "One cell of this glass, which learned potentials quenched from the melt and DFT then relaxed. One cell's values scatter about the glass's. Springs kept the hot anions from pairing. So fast a quench leaves more disorder than a real glass has, and the composition may really crystallise or unmix. VASP then calculated the cells in r²SCAN+rVV10 at one k-point, without spin. A cell counts as relaxed if no force is over 0.15 eV/Å. A learned potential proposes how the ions follow a strain or a field, and directions in which it slides are pinned. That can leave one cell's modulus a fifth too high. The moduli are Voigt's averages, an upper bound. Neighbours are counted within 1.32 times the cation's usual distance to its three nearest anions, and their means are over the cations. The mean bond length averages each kind of bond's median. The formation energy is from the elements' crystals and molecules, whose runs had their own cutoff and k-meshes, with no correction. The electrons' responses are plain r²SCAN's. The spectrum is of independent electrons on a finer mesh, with the empty bands raised by HSE06's shift. Tauc's line is fitted where α is 30,000 to 200,000 per cm, and no gap is given where it ends well below the cells' lowest transitions. The index is at 633 nm, from ε∞ in a finite field, with that spectrum's dispersion.", "check_against_measurements": {"summary": "Against measurements on dense films and bulk glasses of oxides and oxynitrides, this method's mean error, and its root-mean-square error in a change, were: density 1% low and 5% (45 cases); Young's modulus 18% low and 21% (29 cases); index 1% high and 3% (34 cases); dielectric constant κ 3% low and 37% (76 cases); Tauc gap 13% low and 23% (31 cases, and 1 with no value). Over amorphous materials of all sorts, they were 1% high and 2% for 50 bond lengths, and 1% high and 13% for 53 coordination numbers. No formation energy or thermal conductivity was compared.", "properties": {"density": {"bar": "met", "least_change_taken_as_resolved": "12%"}, "Young's modulus": {"bar": "missed, with an error in a change of 21% (23% among films), against a bar of 11% and 64% for predicting no change", "least_change_taken_as_resolved": "26%"}, "refractive index": {"bar": "missed, with an error in a change of 4.1% among films, against a bar of 3.5% and 19% for predicting no change", "least_change_taken_as_resolved": "7%"}, "dielectric constant κ": {"bar": "missed, with an error in a change of 37% (45% among films), against a bar of 15% and 90% for predicting no change", "least_change_taken_as_resolved": "57%"}, "Tauc gap": {"bar": "missed, with an error in a change of 23%, against a bar of 9% and 39% for predicting no change", "least_change_taken_as_resolved": "26%"}, "mean bond length": {"bar": "missed, with an error in a change of 2.7% among films, against a bar of 2% and 22% for predicting no change", "least_change_taken_as_resolved": "4%"}, "mean coordination number": {"bar": "missed, with an error in a change of 13% (15% among films), against a bar of 10% and 69% for predicting no change", "least_change_taken_as_resolved": "17%"}}}, "atoms_in_the_cell": {"B": 22, "Mg": 14, "O": 57, "Si": 5}, "density_g_per_cm3": 2.308, "youngs_modulus_gpa": 66.569, "mean_coordination": 3.78, "mean_bond_length_angstrom": 1.701, "formation_energy_ev_per_atom": -2.721, "static_dielectric_constant": 5.174, "refractive_index": 1.529, "tauc_gap_ev": 6.637, "bulk_modulus_gpa": 57.136, "shear_modulus_gpa": 25.49, "electronic_dielectric_constant": 2.309, "hse06_gap_between_levels_at_gamma_ev": 5.502, "failures": [], "structure_from_the_learned_potential": {"cubic_cell_side_angstrom": 10.567, "positions_angstrom": {"B": [[3.166, 0.974, 0.039], [2.706, 4.288, 3.866], [6.943, 8.663, 1.508], [7.274, 1.545, 1.114], [9.329, 1.774, 3.497], [5.358, 0.037, 0.628], [0.344, 7.459, 6.963], [0.644, 1.434, 6.872], [7.802, 8.355, 5.442], [8.763, 3.855, 4.613], [5.061, 5.209, 3.425], [1.055, 8.536, 0.697], [6.493, 7.315, 3.495], [9.927, 4.221, 0.925], [0.477, 7.275, 9.267], [3.765, 5.716, 6.985], [6.927, 5.908, 9.841], [5.409, 7.655, 8.998], [0.967, 0.887, 9.403], [0.11, 3.958, 9.108], [1.768, 5.22, 9.797], [6.862, 9.667, 8.411]], "Mg": [[2.963, 2.678, 8.046], [2.436, 6.672, 4.999], [8.235, 3.934, 8.625], [7.32, 5.513, 5.773], [10.495, 5.122, 3.208], [0.46, 4.51, 6.152], [5.478, 4.356, 8.567], [1.328, 2.266, 2.126], [9.574, 10.405, 1.427], [4.511, 2.47, 2.365], [8.943, 0.778, 9.297], [8.289, 7.704, 8.208], [9.198, 7.066, 1.042], [7.122, 4.36, 1.495]], "O": [[6.572, 1.578, 6.194], [5.845, 1.26, 1.044], [10.565, 0.724, 5.874], [4.149, 0.034, 10.542], [8.997, 5.067, 1.51], [0.61, 5.938, 9.896], [0.32, 8.754, 6.514], [8.268, 8.778, 1.479], [8.439, 9.542, 5.753], [10.149, 7.23, 8.149], [3.675, 4.602, 7.576], [2.988, 5.807, 9.988], [5.371, 4.458, 2.38], [4.978, 2.473, 8.235], [3.822, 5.184, 4.059], [8.195, 1.197, 4.032], [7.641, 2.616, 1.793], [2.085, 8.04, 3.798], [2.792, 3.137, 3.23], [6.857, 4.571, 10.129], [8.189, 9.693, 8.564], [5.529, 1.843, 3.827], [5.976, 9.411, 0.863], [9.759, 3.74, 10.156], [2.954, 1.753, 1.097], [0.279, 1.033, 8.186], [0.042, 8.137, 10.407], [7.999, 6.7, 9.943], [5.662, 6.364, 9.398], [0.198, 0.575, 10.431], [6.017, 6.112, 4.053], [7.879, 7.318, 6.281], [9.678, 3.06, 3.987], [9.256, 5.041, 5.039], [0.683, 9.26, 1.79], [3.872, 6.803, 6.393], [6.965, 4.808, 7.466], [0.474, 3.95, 1.618], [6.384, 7.499, 2.149], [4.203, 8.169, 9.251], [10.136, 4.073, 7.897], [2.358, 8.157, 0.599], [6.372, 8.338, 8.359], [10.302, 9.344, 4.054], [1.493, 2.463, 6.689], [1.563, 4.838, 4.414], [10.421, 7.009, 2.698], [10.227, 1.237, 2.665], [2.355, 1.113, 9.407], [1.731, 7.735, 8.737], [0.962, 6.444, 6.357], [7.676, 2.09, 8.516], [7.432, 3.573, 4.752], [7.103, 8.271, 4.245], [1.546, 3.924, 9.346], [8.11, 0.714, 0.479], [5.973, 0.089, 8.256]], "Si": [[0.665, 8.325, 3.2], [6.303, 1.629, 7.789], [10.04, 9.77, 5.58], [6.845, 1.956, 4.646], [2.893, 7.462, 9.804]]}}, "structure_relaxed_by_dft": {"cubic_cell_side_angstrom": 10.546, "positions_angstrom": {"B": [[3.167, 0.978, 0.014], [2.695, 4.28, 3.86], [6.935, 8.631, 1.487], [7.267, 1.535, 1.12], [9.312, 1.773, 3.473], [5.351, 0.03, 0.618], [0.339, 7.458, 6.951], [0.624, 1.452, 6.849], [7.763, 8.36, 5.423], [8.742, 3.849, 4.606], [5.057, 5.19, 3.433], [1.049, 8.536, 0.699], [6.482, 7.3, 3.484], [9.913, 4.201, 0.921], [0.47, 7.255, 9.252], [3.759, 5.72, 6.981], [6.914, 5.882, 9.819], [5.402, 7.638, 8.978], [0.969, 0.893, 9.376], [0.116, 3.938, 9.084], [1.766, 5.204, 9.8], [6.869, 9.639, 8.399]], "Mg": [[2.968, 2.681, 7.993], [2.442, 6.675, 4.984], [8.234, 3.933, 8.624], [7.314, 5.502, 5.771], [10.467, 5.109, 3.191], [0.455, 4.527, 6.14], [5.466, 4.354, 8.56], [1.333, 2.255, 2.117], [9.552, 10.377, 1.421], [4.492, 2.449, 2.362], [8.94, 0.769, 9.269], [8.262, 7.653, 8.177], [9.186, 7.044, 1.025], [7.111, 4.342, 1.506]], "O": [[6.585, 1.538, 6.186], [5.834, 1.253, 1.058], [10.511, 0.742, 5.864], [4.15, 0.037, 10.498], [8.98, 5.048, 1.512], [0.598, 5.915, 9.892], [0.291, 8.759, 6.514], [8.261, 8.751, 1.469], [8.383, 9.556, 5.749], [10.123, 7.206, 8.135], [3.662, 4.604, 7.572], [2.982, 5.801, 10.003], [5.366, 4.43, 2.392], [4.977, 2.475, 8.205], [3.811, 5.184, 4.059], [8.184, 1.194, 4.021], [7.648, 2.603, 1.805], [2.07, 8.044, 3.794], [2.787, 3.126, 3.228], [6.836, 4.543, 10.128], [8.199, 9.655, 8.55], [5.508, 1.83, 3.829], [5.971, 9.382, 0.844], [9.74, 3.711, 10.132], [2.953, 1.748, 1.081], [0.261, 1.059, 8.17], [0.041, 8.122, 10.387], [7.99, 6.672, 9.926], [5.643, 6.345, 9.387], [0.214, 0.563, 10.411], [6.02, 6.093, 4.055], [7.876, 7.306, 6.242], [9.657, 3.065, 3.964], [9.232, 5.039, 5.03], [0.668, 9.253, 1.796], [3.874, 6.805, 6.385], [6.974, 4.853, 7.496], [0.492, 3.946, 1.608], [6.38, 7.462, 2.133], [4.2, 8.159, 9.23], [10.121, 4.068, 7.874], [2.359, 8.172, 0.602], [6.37, 8.306, 8.332], [10.245, 9.32, 4.056], [1.484, 2.474, 6.662], [1.552, 4.836, 4.405], [10.398, 6.993, 2.684], [10.212, 1.234, 2.644], [2.357, 1.127, 9.363], [1.734, 7.704, 8.72], [0.973, 6.45, 6.341], [7.673, 2.092, 8.502], [7.412, 3.557, 4.763], [7.055, 8.282, 4.227], [1.551, 3.91, 9.328], [8.09, 0.702, 0.465], [5.978, 0.086, 8.262]], "Si": [[0.646, 8.318, 3.201], [6.303, 1.618, 7.775], [9.985, 9.766, 5.577], [6.831, 1.937, 4.639], [2.894, 7.457, 9.797]]}}, "run_times": ["melt and quench on the learned potential PET-MAD-S 1.6 (with VASP's single points, to correct its pressure), 6 runs (98 to 103 atoms): 4,554 to 5,441 s each on 4 vCPUs (AMD EPYC).", "r²SCAN+rVV10 relaxation in VASP, 6 runs (98 to 103 atoms): 169 to 595 s each on 16 vCPUs (AMD EPYC, Intel Xeon).", "r²SCAN response to a field in VASP, 4 runs (98 atoms): 343 to 894 s each on 16 vCPUs (AMD EPYC, Intel Xeon).", "r²SCAN+rVV10 force constants in VASP, 4 runs (98 atoms): 319 to 505 s each on 16 vCPUs (AMD EPYC, Intel Xeon).", "r²SCAN+rVV10 elastic constants in VASP, 5 runs (98 to 103 atoms): 552 to 757 s each on 16 vCPUs (AMD EPYC, Intel Xeon).", "HSE06 levels in VASP, 4 runs (98 atoms): 77 to 117 s each on 16 vCPUs (AMD EPYC, Intel Xeon).", "r²SCAN optical spectrum in VASP, 4 runs (98 atoms): 221 to 374 s each on 16 vCPUs (AMD EPYC, Intel Xeon).", "r²SCAN+rVV10 elastic constants in VASP, with no result: 684 s on 16 vCPUs (AMD EPYC)."]}